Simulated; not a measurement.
{"formula": "Sr6NbO8", "space_group": "Fm-3m", "property": "magnetic ground state among collinear orders", "method": {"name": "r²SCAN", "program": "dft", "known_error": "On insulators without a U in our tests, it told rightly whether a magnet has a net moment or is an antiferromagnet in 124 of 135, missed measured ordered moments by 0.4 μB on average, and gave an order to 9 of 22 that really have none. Its competing phases and elements may have used one too. Put on one zero, their energies agreed within 0.13 meV per atom in nine of ten, but about one magnetic run in fifty ended in another state."}, "notes": ["The moments are spins alone, and a site's is that within a sphere whose radius is about 0.4 of its atom's shortest bond. That holds only a third to three quarters of a 4d or 5d ion's spin."], "caution": "Some of these results are doubtful; see the notes after them.", "values": {"magnetic_order": "antiferromagnetic", "kind_of_order_is_decided_in_this_method": true, "net_moment_μB_per_formula_unit": 0.0, "site_moments_μB": {"Nb": [0.42, -0.42]}, "list_of_orders": [{"order": "the ground state's order (spins opposed in half of the Nb–Nb pairs at 7.13 Å and all at 7.16 Å)", "energy_meV_per_magnetic_atom": -10.0}, {"order": "spins opposed in all of the Nb–Nb pairs at 7.13 Å and none at 7.16 Å", "energy_meV_per_magnetic_atom": -1.4}, {"order": "parallel spins", "energy_meV_per_magnetic_atom": 0}]}, "structure": {"cell": {"a": 10.1}, "sites": [["Sr", "24d", 0, 0.25, 0.25], ["Nb", "4a", 0, 0, 0], ["O", "8c", 0.25, 0.25, 0.25], ["O", "24e", 0.2092, 0, 0]], "relaxed_in": "r²SCAN", "starting_structure": "a calculated one from the Alexandria database"}, "ground_state": {"method": "r²SCAN", "program": "dft", "energy_above_hull_meV_per_atom": 65}, "notes_on_the_results": {"notes": ["By their coarse meshes of k-points, the list's energies can be several meV off.", "Spins are opposed in 2/3 of the Nb–Nb pairs at 7.14 Å and in none at 10.10 Å. The spins form alternating (100) layers, 5.1 Å apart. With its spins parallel, the net moment is 1.00 μB per formula unit, which counts the spin outside the spheres too.", "This is the lowest state found from five collinear starts. The list's distances and energies, per Nb, are from rougher runs with fewer k-points, on one structure close to the final one. With the two compared states relaxed and with the full k-points, this state lies 10.0 meV per Nb below parallel spins.", "A distortion to a lower symmetry strains the crystal by up to 0.6% and shifts atoms by up to 0.07 Å, which is averaged out in the structure that is given. Before that averaging, Nb has 6 O (2 at 2.03 and 4 at 2.15 Å).", "Without a U, the gap in r²SCAN of a compound with moments on an open d shell can be several times too narrow."]}}